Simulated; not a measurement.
{"material": "amorphous Ta₃₆Al₃₅Hf₂₉ oxide", "nominal_atomic_percent": {"Al": 11.65, "Hf": 9.65, "O": 66.72, "Ta": 11.98}, "how_its_cells_were_made": "The learned potential PET-MAD-S 1.6 cooled 6 melts of about 102 atoms (starting temperature 4200 to 4500 K) at 92 to 99 K/ps, with its pressure corrected to DFT's, to 45% of their starting temperature, and then to 300 K in a few ps. VASP, in r²SCAN+rVV10 without spin, then relaxed each glass's atoms and volume at 0 K. Springs kept the hot anions from pairing. So fast a quench leaves more disorder than a real glass has, and the composition may really crystallise or unmix.", "cell": "Number 6 of 6. One cell's values scatter about the glass's.", "atoms_in_the_cell": {"Al": 12, "Hf": 10, "O": 68, "Ta": 12}, "structure": {"method": "A learned potential's quench, last relaxed in r²SCAN+rVV10 by our DFT code.", "cubic_cell_side_angstrom": 10.707, "positions_angstrom": {"Al": [[10.52, 4.72, 5.44], [5.37, 1.53, 0.22], [5.68, 8.0, 3.28], [3.36, 1.31, 8.34], [7.21, 10.15, 5.22], [5.65, 2.66, 2.7], [4.78, 6.68, 10.07], [0.78, 7.28, 6.44], [6.92, 4.13, 0.03], [3.08, 0.74, 2.65], [4.71, 5.21, 2.15], [2.76, 2.35, 0.46]], "Hf": [[3.4, 8.22, 7.95], [8.55, 2.4, 4.62], [9.92, 4.94, 0.03], [7.7, 6.66, 9.37], [1.79, 4.86, 8.61], [0.07, 1.9, 9.1], [5.76, 5.46, 6.82], [9.13, 10.45, 7.62], [8.16, 7.27, 5.55], [9.47, 9.11, 0.08]], "O": [[7.88, 0.34, 3.8], [9.68, 2.17, 3.05], [2.74, 8.87, 6.19], [0.84, 1.12, 4.77], [6.59, 1.43, 1.61], [5.14, 10.55, 10.38], [5.69, 3.91, 1.34], [0.78, 8.92, 10.37], [6.06, 5.44, 9.88], [8.33, 8.71, 8.96], [0.2, 8.99, 6.7], [6.22, 7.79, 10.31], [4.16, 1.78, 1.64], [2.41, 4.03, 10.69], [5.56, 10.29, 5.78], [7.07, 3.39, 3.63], [10.0, 2.68, 0.23], [4.36, 3.96, 3.42], [6.52, 2.54, 9.83], [1.39, 4.53, 6.63], [8.39, 9.22, 6.19], [9.3, 6.93, 10.58], [10.0, 6.33, 6.15], [1.53, 7.51, 1.79], [9.1, 4.44, 4.38], [3.42, 8.11, 10.07], [3.98, 8.05, 3.67], [0.06, 4.08, 9.01], [4.32, 6.34, 8.33], [1.06, 9.19, 4.1], [2.87, 10.26, 8.76], [3.93, 1.99, 9.88], [8.72, 6.77, 3.64], [7.13, 0.15, 8.23], [6.59, 3.7, 7.06], [5.34, 1.67, 4.14], [6.8, 5.78, 5.12], [5.28, 8.86, 8.05], [3.17, 2.85, 5.45], [1.77, 6.84, 7.82], [0.43, 4.81, 1.71], [1.94, 2.58, 8.14], [2.76, 10.07, 1.64], [8.2, 4.75, 1.4], [1.6, 6.61, 4.93], [3.15, 0.16, 4.28], [5.81, 9.41, 2.23], [6.83, 8.47, 4.5], [9.95, 0.02, 9.41], [8.84, 2.09, 8.34], [8.28, 4.68, 9.59], [8.55, 8.84, 1.87], [4.05, 5.54, 5.8], [2.88, 5.72, 2.95], [1.84, 1.99, 2.17], [7.7, 10.33, 0.11], [10.19, 10.67, 1.41], [10.09, 3.04, 6.06], [7.27, 6.7, 7.4], [1.04, 6.09, 10.17], [1.49, 1.15, 10.52], [0.22, 0.83, 7.15], [4.93, 1.61, 7.42], [6.01, 6.33, 2.68], [2.64, 0.8, 6.62], [7.85, 1.17, 6.16], [3.94, 6.01, 0.76], [1.12, 3.91, 4.4]], "Ta": [[1.92, 5.72, 1.08], [6.37, 9.55, 9.43], [4.43, 0.97, 5.53], [7.74, 5.27, 3.22], [2.93, 4.61, 4.62], [2.19, 7.78, 3.53], [2.39, 9.68, 10.55], [7.39, 10.31, 2.05], [0.01, 1.66, 1.65], [1.38, 10.19, 5.74], [7.01, 2.1, 7.98], [1.27, 2.44, 6.09]]}}, "density": {"method": "The volume that VASP's r²SCAN+rVV10 gave after the learned potential's quench.", "known_error": "It was 4% from the measured density (root mean square) in 45 oxide glasses and dense films.", "g_per_cm3": 7.26}, "thermal_conductivity": {"method": "Calculated by the harmonic theory of Allen and Feldman, in r²SCAN+rVV10 without spin, by our plane-wave PAW DFT code. That relaxed the cell's atoms again at its volume, to 0.003 eV/Å, and found its force constants by perturbation theory, at 500 eV and Γ. They were interpolated to 4×4×4 wavevectors, with the long-ranged forces of the Born charges. A mode's diffusivity sums its couplings to the others by the heat flux, and we gave that sum's delta function a Gaussian's standard deviation of 1.3 meV, which is four spacings of the lower half of the modes. The modes have Bose–Einstein statistics, and the structure is frozen at every temperature. Anharmonicity, the long free paths of sound waves, any electrons' heat and a film's interfaces are left out.", "known_error": "It usually reads low, and it failed its check on films. For about 55 bulk oxide glasses at room temperature, it gave a median 0.8 of the measured value, and 0.65 to 1.1 for eight in ten. About a quarter of those were measured as diffusivities, which we multiplied by our own heat capacities. For 19 oxide and nitride films the median was 0.8 too, but that range was 0.5 to 1.6, and it predicted the changes between one laboratory's films no better than assuming none. In–Zn and In–Ga–Zn oxides read 0.45 to 0.75, and no oxide of Hf or Zr could be checked. Other temperatures are nearly unchecked, and the cold values can be much lower still, as Si₃N₄'s was at 100 K.", "at_300_k_w_per_m_k": 0.78, "along_x_y_and_z_at_300_k_w_per_m_k": [0.763, 0.857, 0.72], "by_temperature_w_per_m_k": {"100 K": 0.359, "150 K": 0.508, "200 K": 0.625, "250 K": 0.714, "300 K": 0.78, "400 K": 0.866, "500 K": 0.916, "600 K": 0.946}}, "dielectric_response": {"method": "Perturbation theory in r²SCAN+rVV10 by our DFT code, on a shifted 2×2×2 mesh, with the ions' part from the harmonic modes at Γ. One soft mode can dominate that part in a cell.", "known_error": "These weren't themselves checked against measurements. In 356 oxide cells both constants were a median 2% above those of a method in VASP, whose static constant erred by about 25% against measured oxides. That one was 1.6 to 1.8 times too high for five of nine films with much La or Zr, and only 0.4 to 0.6 of the four highest measured constants, those of Nb₂O₅, SrTa₂O₆, LaLuO₃ and a bismuth borate.", "electronic_dielectric_constant": 3.93, "static_dielectric_constant": 16.1, "mean_born_charges_e": {"Al": 3.11, "Hf": 4.96, "O": -2.24, "Ta": 5.46}}, "run_times": ["r²SCAN+rVV10 relaxation, perturbation theory with a field and Allen–Feldman sums in our DFT code (102 atoms): 660 s on 16 vCPUs (AMD EPYC)."]}